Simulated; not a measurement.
{"property": "adsorption energy", "adsorbate": "SiMe3(OMe)", "adsorbate_name": "methoxytrimethylsilane", "adsorbate_formula": "C4H12OSi", "surface": "bare monoclinic ZrO₂(-111)", "series": ["Adsorption of trimethylsilyl compounds, Me3SiX, on bare monoclinic ZrO₂(-111), changing the group X", "Adsorption of SiMe3(OMe) on bare oxides, changing the oxide"], "definition": "The energy of the slab with one adsorbate, less those of the relaxed clean slab and the free adsorbate, so that a negative one means binding. It has no zero-point, thermal or spin–orbit term.", "method": "Plane-wave PAW DFT, with a dipole correction and Gaussian smearing of 0.01 eV, extrapolated to none. r²SCAN+rVV10 relaxed the slabs at a cutoff of 570 eV with the Γ point. rev-vdW-DF2, RPBE-D3, HSE06-D3 and ωB97M-V are self-consistent single points on those structures, at 510 eV (570 for ωB97M-V). D3 is the dftd3 library's, with zero damping for RPBE and Becke–Johnson damping for HSE06. The free adsorbate is in a box, at Γ, relaxed from a conformer that the learned potential OrbMol chose. The DFT code's cutoffs are the middle of a smooth edge, and its single points have its search for lower electronic states. The slab's runs have no spin, and that with the adsorbate was tested for a magnetic state.", "slab": "The slab was cut from the bulk crystal, with 3 trilayers, of which the lowest is held. Its back is bare and relaxed. Its cell has 72 O and 36 Zr, and one adsorbate on one side, which is 0.75 per nm².", "search": "The learned potential PET-MAD with D3 and another learned potential proposed poses from 240 starts and 48 further moves. DFT took a few steps in 13 trials, and went on to relax 8. The search was for the whole molecule, and didn't look for its reactions, whose products may lie much lower. Starts were put in contact, so a barrier may lie between the gas and a structure here.", "known_errors": "Against 25 measured energies of small molecules on bare MgO, TiO₂ and ZnO, r²SCAN+rVV10 passed our check. It missed them by 0.12 eV on average (20% of their mean), always binding too strongly, and changes between like cases by 0.08 eV (23%). The other methods' errors in the energies were 9% in rev-vdW-DF2, 17% in RPBE-D3, 24% in HSE06-D3 and 19% in ωB97M-V. None of those adsorbates had Si, so this case counts as unchecked. In 76 adsorptions of molecules on silicon and, less often, its oxide and nitride, mostly weak ones, the mean differences from our values corrected to CCSD(T) were 8% (0.05 eV) for r²SCAN+rVV10, 10% for rev-vdW-DF2, 12% for ωB97M-V, 15% for RPBE-D3 and 17% for HSE06-D3. In 70 random cases, two searches that were at least as thorough as this one differed by over 0.05 eV in five (by up to 1.2 eV, or about 50%), and in a sixth only one of them found a minimum with the molecule whole. So a lower structure is missed in a few per cent or more. In 25 cases, 1.3 to 2 times the area moved the energy by 0.02 eV on average (1%), and 0.19 at most. In 27 cases on nine crystalline faces, a slab half as thick again moved it by 0.01 eV on average (1%) and 0.08 at most, but on rutile TiO₂(110) the thickness moved it by up to 0.3 eV (12%).", "adsorption_energy_eV": {"r²SCAN+rVV10": -1.29, "rev-vdW-DF2": -1.09, "RPBE-D3": -1.06, "HSE06-D3": -1.42, "ωB97M-V": -1.41}, "agreement": "The 5 functionals agree on the sign. They span 0.36 eV, or 28% of r²SCAN+rVV10's value.", "lower_product_from_another_start": {"about": "So in r²SCAN+rVV10 the whole adsorbate is at best metastable. The barrier to this wasn't calculated and may be high, and other products may lie lower.", "binding": "It is split into C3H9Si (bonded to the surface's O) and CH3O (bonded to the surface's Zr). Within the adsorbate 1 Si–O bond opened.", "energy_from_the_same_zero_eV": {"r²SCAN+rVV10": -2.27, "rev-vdW-DF2": -1.95, "RPBE-D3": -1.8, "HSE06-D3": -2.37, "ωB97M-V": -2.43}}, "log10_of_the_desorption_rate_per_s": {"about": "Only an estimate, which takes the binding energy for the barrier. Its prefactor of 1e16 per second is assumed, and could be off by two or three powers of ten. Each 0.1 eV of error in the energy is about another, and r²SCAN+rVV10 mostly binds too strongly, so the true rate is probably higher, and may lie outside the range. A reaction may come first.", "150 °C": {"r²SCAN+rVV10": 1, "range_over_the_functionals": [-1, 3]}, "300 °C": {"r²SCAN+rVV10": 5, "range_over_the_functionals": [4, 7]}}, "in_r²SCAN+rVV10": {"geometry": {"about": "A bond here is a distance within 0.4 Å of the sum of two covalent radii, or 0.3 Å with H.", "binding": "Its O is bonded to 1 Zr of the surface.", "bonds_to_the_surface": {"adsorbate O (which had bonds to 1 C and 1 Si) to surface Zr (which had bonds to 6 O)": {"ang": [2.38], "bond_index_ICOBI": [0.26]}}, "height_of_its_lowest_O_over_the_outermost_O_ang": 1.32, "its_most_changed_bonds_free_and_adsorbed_ang": {"Si–O": [[1.653, 1.696]], "C–O": [[1.413, 1.448]], "Si–C": [[1.868, 1.852], [1.868, 1.86], [1.858, 1.864]]}, "angles_free_and_adsorbed_deg": {"at its bonded O": [[122.8], [114.9]]}, "largest_move_in_the_slab_but_for_H_ang": {"Zr": 0.1}, "shortest_distance_to_its_periodic_images_ang": 6.53}, "parts_of_the_energy_eV": {"straining_the_slab": 0.18, "straining_the_adsorbate": 0.11, "joining_the_two_in_those_shapes": -1.58}, "rVV10's_term_within_the_whole_eV": -0.48, "bader_charges_e": {"net_on_the_adsorbate's_atoms": 0.03, "at_its_closest_bonds_before_and_after": {"adsorbate O (which had bonds to 1 C and 1 Si)": [-1.42, -1.4], "surface Zr (which had bonds to 6 O)": [2.65, 2.69]}}, "dipole_of_the_free_adsorbate_debye": 0.98, "shift_of_the_vacuum_level_on_adsorption_eV": -0.86, "structure": {"about": "In Å, from the slab's nearest atom, with z along the outward normal.", "cell_ang": [[11.97, 0.0, 0.0], [-4.981, 11.115, 0.0], [0.0, 0.0, 30.0]], "adsorbate": ["Si 1.39 0.02 3.53", "C 0.87 -1.16 4.88", "H 1.74 -1.37 5.52", "H 0.54 -2.12 4.46", "H 0.08 -0.78 5.52", "C 2.89 -0.67 2.68", "H 3.27 0.05 1.96", "H 3.70 -0.84 3.40", "H 2.66 -1.64 2.23", "C 1.69 1.73 4.16", "H 2.52 1.73 4.88", "H 0.82 2.15 4.67", "H 1.96 2.39 3.33", "C -1.16 0.44 2.90", "O 0.15 0.08 2.38", "H -1.33 -0.08 3.84", "H -1.92 0.11 2.20", "H -1.21 1.52 3.04"], "nearest_atoms_of_the_slab": ["Zr 0.00 0.00 0.00", "O 2.14 3.06 1.05", "O -1.23 -1.61 0.58", "O 2.01 0.59 -0.16", "O 1.24 -1.76 0.10", "O -4.15 -0.63 1.05", "Zr 3.18 -1.22 -0.37", "O -0.62 2.16 0.52", "O 5.09 -1.65 0.48", "O -2.02 0.47 -0.84", "O 5.11 2.16 0.62", "O 1.48 -4.31 1.06", "Zr 3.24 2.26 -0.40", "Zr -3.07 -1.47 -0.40", "O 4.39 0.35 -1.08", "Zr 6.29 0.26 0.15", "Zr -2.47 2.50 -0.38", "O 3.60 -3.24 -0.89", "O -4.40 1.96 0.16", "Zr 0.61 3.97 0.14", "Zr -0.06 -3.46 0.14"]}}, "orbital_levels_from_the_vacuum_eV": {"about": "A thin slab's edges differ from a thick crystal's, and may be those of either face. An empty level within 1.2 eV of the vacuum is left out.", "r²SCAN+rVV10": {"clean_slab_over_the_whole_zone": {"highest_filled": -6.85, "lowest_empty": -2.74}, "free_adsorbate": {"highest_filled": -6.44}, "with_the_adsorbate_on_the_mesh": {"highest_filled": -6.02, "lowest_empty": -1.86, "shares_of_those_on_the_adsorbate": [0.0, 0.01]}}, "HSE06": {"clean_slab_over_the_whole_zone": {"highest_filled": -7.54, "lowest_empty": -2.34}, "free_adsorbate": {"highest_filled": -7.24}, "with_the_adsorbate_on_the_mesh": {"highest_filled": -6.71, "lowest_empty": -1.46, "shares_of_those_on_the_adsorbate": [0.0, 0.01]}}}, "runs_below": "They are those on the slab with its adsorbate, and any that ran out of memory. The references' had like inputs, and are left out with their warnings. The first steps were stopped after six on purpose, which the DFT code can call a failure.", "run_times": ["relaxations with a learned potential, and not DFT (126 atoms): 49 s on one shared H100.", "search for poses with the learned potential PET-MAD-S 1.6.0 and D3 (126 atoms): 1,166 s on 16 vCPUs (Intel Xeon).", "r²SCAN+rVV10 first steps from several poses in the DFT code, 4 runs (126 atoms): 494 to 795 s each on 8 vCPUs (Intel Xeon).", "r²SCAN+rVV10 relaxation, 8 runs (126 atoms): 143 to 1,081 s each on 8 vCPUs (AMD EPYC, Intel Xeon).", "r²SCAN+rVV10 single point, 2 runs (126 atoms): 265 to 310 s each on 8 vCPUs (AMD EPYC).", "run in the DFT code that needed more memory, 3 runs: 318 to 1,457 s each on 8 vCPUs (Intel Xeon).", "r²SCAN+rVV10 single point (126 atoms): 194 s on 16 vCPUs (Intel Xeon).", "rev-vdW-DF2 and RPBE single points, 2 runs (126 atoms): 46 to 62 s each on 8 vCPUs (AMD EPYC, Intel Xeon).", "HSE06 single point, 2 runs (126 atoms): 446 to 997 s each on 8 vCPUs (AMD EPYC, Intel Xeon).", "ωB97M-V single point, 2 runs (126 atoms): 1,274 to 1,718 s each on 16 vCPUs (Intel Xeon)."]}